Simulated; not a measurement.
{"formula": "MgNi4Au", "space_group": "F-43m", "property": "orbital make-up of the electronic states", "method": {"name": "r²SCAN, with Löwdin's projections of the states", "program": "our DFT code", "known_error": "In our tests on 61 crystals, our DFT code and VASP agreed within 0.05 eV on a centre and 1 point on a share nine times in ten, but another choice of orbitals often changes a share by 10 to 60% of itself, and typically moves a centre by 0.1 eV, or by 0.3 for an early metal's d and 0.7 for a metal's p."}, "notes": ["Our DFT code projects the states on free atoms' orbitals, made orthogonal by Löwdin's method, and our own script averages over energy, so counts and shares are approximate.", "A shell's centre is the mean energy of the middle 80% of its filled states, over all its element's atoms, and its marks are the means around their 10% and 90% points. Its count includes its share of the bonds, so a formally empty shell has one too.", "Energies are from the Fermi level, and states are counted down to −12 eV. A shell may have gaps between its marks, so its centre is a mean and needn't be a level. Weight in a distant band can pull a mark far out, and the centre too.", "Densities of states are of both spins, and are converged to about 5%, except beside narrow peaks and in dips. Those at the Fermi level are averaged over about 0.1 eV, so beside a steep edge they take in its tail.", "The rest of the states lies in shells that aren't named, such as most elements' outer s, or in no orbital, as between the atoms. Most metals' empty p shells aren't projected on, so their neighbours' counts and shares take in part of that weight.", "These states are calculated without spin–orbit coupling, which would split Au 5d."], "caution": "The crystal's structure or ground state is in some doubt; see the notes after the results.", "structure": {"cell": {"a": 6.725}, "sites": [["Mg", "4a", 0, 0, 0], ["Ni", "16e", 0.6249, 0.6249, 0.6249], ["Au", "4c", 0.25, 0.25, 0.25]], "relaxed_in": "r²SCAN", "starting_structure": "a calculated one from the Alexandria database"}, "values": {"filled_shells": {"Ni 3d": {"electrons_per_atom": 8.9, "centre_eV": -1.78, "lower_mark_eV": -3.7, "upper_mark_eV": -0.5}, "Au 5d": {"electrons_per_atom": 9.7, "centre_eV": -4.89, "lower_mark_eV": -5.7, "upper_mark_eV": -2.2}}, "states_at_the_fermi_level_per_eV_per_atom": 0.69, "mean_states_per_eV_per_atom_in_ranges_from_the_fermi_level": {"−1.5 to 0 eV": 2.02, "−0.3 to 0 eV": 1.06, "0 to 0.3 eV": 0.67, "0 to 1.5 eV": 0.48}, "shares_at_the_fermi_level_percent": {"Ni 3d": 80, "Au 5d": 2, "the rest": 18}, "states_at_the_fermi_level_per_eV_per_atom_of_its_element": {"Ni 3d": 0.83, "Au 5d": 0.092}}, "ground_state": {"method": "r²SCAN", "program": "our DFT code", "energy_above_hull_meV_per_atom": 124, "magnetic_order": "ferromagnetic"}, "notes_on_the_results": {"notes": ["Within 1.5 eV of the Fermi level the density of states, per eV and atom and averaged over about 0.1 eV, is highest (3.22) at −0.95 eV. It stays above half of that from −1.43 to −0.28 eV. Within 1.5 eV of the Fermi level it is lowest (0.35) at +1.10 eV.", "The remaining notes are on the crystal's structure and ground state.", "DFT often gives a metal weak moments that the real one lacks, so this one's may not be real."]}, "run_times": {"this_property": ["Our DFT code, r²SCAN single point with density of states (6 atoms, 9×9×9 k-mesh, 17×17×17 k-mesh for the density of states, spin-polarised): 2.9 min on 4 vCPUs (Intel Xeon)."]}}